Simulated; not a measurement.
{"formula": "YMgAlS4", "space_group": "Imma", "property": "dielectric response", "method": {"name": "r²SCAN perturbation theory, at 0 K", "program": "dft", "known_error": "In our tests against measurements, in r²SCAN, electronic permittivities of main-group and closed-shell compounds were typically 4% too high (65 crystals), and static ones under 20 were 4% off (85, mostly measured at room temperature)."}, "notes": ["The indices and the reflectance, at normal incidence, hold well below the gap and above the vibrations, and the polarisability is by Clausius and Mossotti's relation. A single permittivity is a mean over directions, and the single index and the reflectance follow from the mean electronic permittivity. The principal indices are listed lowest first, and the birefringence is their spread.", "Tensors have x along a and y in the plane of a and b, and a Born tensor is that of the atom at its site's listed position, with a row for each direction of the field. An element's sites are numbered in the structure's order.", "The listed frequencies are harmonic, at Γ and transverse, with each degenerate set given once. Stability away from Γ wasn't calculated.", "The remaining notes are on the crystal's structure and ground state.", "The gap in r²SCAN is typically 20 to 30% too narrow, by our tests."], "caution": "Some of these results are doubtful; see the notes after them.", "structure": {"cell": {"a": 7.511, "b": 7.547, "c": 10.607}, "sites": [["Y", "4a", 0, 0, 0], ["Mg", "4c", 0.25, 0.25, 0.25], ["Al", "4e", 0, 0.25, 0.6297], ["S", "8h", 0, 0.0063, 0.2549], ["S", "8i", 0.2427, 0.25, 0.4975]], "relaxed_in": "r²SCAN", "starting_structure": "a calculated one from the Alexandria database"}, "values": {"static_permittivity": 11.8, "electronic_permittivity": 5.25, "ionic_permittivity": 6.58, "refractive_index": 2.29, "principal_refractive_indices": [2.279, 2.288, 2.304], "birefringence": 0.025, "reflectance_below_the_gap": 0.154, "electronic_polarisability_Å3_per_formula_unit": 21.0, "static_permittivity_tensor": [[11.1, 0, 0], [0, 12.7, 0], [0, 0, 11.6]], "electronic_permittivity_tensor": [[5.19, 0, 0], [0, 5.31, 0], [0, 0, 5.24]], "born_charges_e": [{"site": "Y", "mean": 3.75, "tensor": [[3.5, 0, 0], [0, 3.97, -0.15], [0, -0.13, 3.78]]}, {"site": "Mg", "mean": 2.29, "tensor": [[2.22, 0, 0.14], [0, 2.4, 0], [0.16, 0, 2.26]]}, {"site": "Al", "mean": 3.14, "tensor": [[3.31, 0, 0], [0, 2.97, 0], [0, 0, 3.14]]}, {"site": "S1", "mean": -2.23, "tensor": [[-1.59, 0, 0], [0, -2.55, 0.71], [0, 0.61, -2.55]]}, {"site": "S2", "mean": -2.36, "tensor": [[-2.93, 0, 0.67], [0, -2.12, 0], [0.75, 0, -2.04]]}], "infrared_active_frequencies_cm-1": [72, 90, 115, 128, 144, 144, 217, 218, 229, 230, 245, 259, 288, 297, 305, 306, 365, 367, 376, 388], "permittivity_that_each_adds": [0.0, 0.02, 0.06, 0.04, 0.08, 0.3, 1.88, 1.15, 0.21, 0.0, 0.62, 0.01, 0.22, 0.17, 0.08, 0.1, 0.18, 0.73, 0.35, 0.37], "other_optical_frequencies_cm-1": [72, 141, 144, 145, 149, 162, 213, 219, 219, 220, 228, 256, 266, 270, 288, 370, 378, 390, 392], "highest_polar_longitudinal_frequency_cm-1": 457}, "ground_state": {"method": "r²SCAN", "program": "dft", "energy_above_hull_meV_per_atom": 63, "magnetic_order": "none"}, "notes_on_the_results": {"notes": ["The k-mesh may be coarse for the vibrations. It wasn't refined further, since a small error in their forces would change the static permittivity by under 4%.", "Of the 6.58 that the ions add to the mean permittivity, 1.88 comes from the vibration at 217 cm⁻¹ (kinetic energy 57% S, 22% Mg and 20% Y), 1.15 from that at 218 cm⁻¹ (48% S, 32% Y and 20% Mg) and 0.73 from that at 367 cm⁻¹ (63% Al and 32% S). The lowest vibration that adds 0.1 or more is at 144 cm⁻¹ (59% S, 20% Mg and 16% Al), and adds 0.30. The polar vibrations' mean frequency, weighted by what each adds and taken over inverse squares, is 235 cm⁻¹. That leaves out those under 128 cm⁻¹, which together add only 0.08.", "The lowest optical vibration's kinetic energy is 67% Y, 22% S and 11% Mg, and the highest one's 62% Al and 38% S.", "The structure's symmetry forbids piezoelectricity."]}, "run_times": {"this_property": ["r²SCAN DFPT Γ-point phonons, permittivity and Born charges with their ground state (14 atoms, 48 k-points, further k-points of its own for the field's response): 56 s on 16 vCPUs (Intel Xeon)."]}}